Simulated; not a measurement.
{"formula": "NaLi2Np3S6", "space_group": "C2/m", "property": "effective masses", "method": {"name": "r²SCAN without spin–orbit coupling or phonons, as the bare bands' conductivity masses, averaged over each edge's carriers at 300 K", "program": "The DFT code and BoltzTraP2 26.3.1", "known_error": "We have no test on magnets or on f bands, whose masses depend strongly on the functional."}, "notes": ["A carrier's mass is the harmonic mean over directions.", "The distance to the next band is the least at one k-point, among the states within 0.1 eV of the edge.", "A density-of-states mass is that of one band with both spins which would hold as many carriers.", "The moments are held in their order, which a real crystal may have lost at 300 K. Another order, even of nearly the same energy, can halve or double a heavy mass.", "In reality an actinide's 5f bands are much changed by spin–orbit coupling and by correlation, which are left out, so the figures for any edge that is made of them are only a rough guide.", "Coordinates of k are in the reciprocal axes of the conventional cell.", "The remaining notes are on the crystal's structure and ground state.", "A partly filled 5f shell has several states in r²SCAN, and a calculation can end in one that is up to 0.1 eV per atom above the lowest, with another gap and another ranking of the magnetic orders.", "The ground state's moments on neptunium are the spins alone, without the orbital moments that spin–orbit coupling brings. The real moments on neptunium, and their order, may be quite different, or they may vanish.", "r²SCAN puts the filled 5f levels of neptunium too high and the empty ones too low, so the real gap may be much wider than r²SCAN's.", "The ground state's two gaps alone don't show whether spin–orbit coupling has inverted the bands.", "With spin–orbit coupling a gap in r²SCAN is usually too narrow, unless the bands are inverted, so it needn't be nearer the real one than the gap without.", "r²SCAN can choose the wrong magnetic order, or give one to a crystal that really has none."], "caution": "Some of these results are doubtful; see the notes after them.", "values": {"electron_mass_mₑ": 0.32, "electron_masses_by_direction_mₑ": {"along b": 0.22, "at 21° from [101]": 0.29, "at 20° from [10−1]": 0.63}, "electron_density_of_states_mass_mₑ": 0.5, "effective_density_of_conduction_states_at_300_K_per_cm3": 8.9e+18, "conduction_bottom_at": "zone-boundary point k = (1, 0, 0)", "distance_to_the_next_conduction_band_of_its_spin_eV": 0.55, "distance_to_the_conduction_bottom_of_the_other_spin_eV": 0.64, "hole_mass_mₑ": 1.0, "hole_masses_by_direction_mₑ": {"along b": 0.42, "at 18° from [101]": 1.7, "at 23° from [10−1]": 34}, "hole_density_of_states_mass_mₑ": 1.5, "effective_density_of_valence_states_at_300_K_per_cm3": 4.5e+19, "valence_top_at": "Γ", "distance_to_the_next_valence_band_of_its_spin_eV": 0.04, "distance_to_the_valence_top_of_the_other_spin_eV": 2.45}, "structure": {"cell": {"a": 17.253, "b": 4.057, "c": 7.872, "beta": 100.61}, "sites": [["Na", "2a", 0, 0, 0], ["Li", "4i", 0.3319, 0, 0.6623], ["Np", "2c", 0, 0, 0.5], ["Np", "4i", 0.3329, 0, 0.1681], ["S", "4i", 0.1666, 0, 0.5826], ["S", "4i", 0.169, 0, 0.0824], ["S", "4i", 0.4993, 0, 0.2564]], "relaxed_in": "r²SCAN", "starting_structure": "a calculated one from the Alexandria database"}, "ground_state": {"method": "r²SCAN", "program": "dft", "energy_above_hull_meV_per_atom": 25, "magnetic_order": "ferromagnetic", "kind_of_order_is_decided_in_this_method": false}, "notes_on_the_results": {"notes": ["Spin–orbit coupling, which is left out, takes much of r²SCAN's gap, so the real masses may be far from these, and even several times lighter.", "HSE06 puts the conduction bottom at zone-boundary point k = (0.5, 0.5, 0), so the electrons' masses may differ from these.", "The gap of these bands, 0.23 eV, is well under HSE06's, 0.87, so a light band's mass is probably too light.", "The remaining notes are on the crystal's structure and ground state.", "The magnetic order is undecided, since an order that lay near or below parallel spins in rougher runs has no final run on this structure.", "Relaxing the crystal in its magnetic order failed or led to another order, so its structure is not its own minimum.", "A distortion to a lower symmetry shifts atoms by up to 0.02 Å, which is averaged out in the structure that is given."]}, "run_times": {"this_property": ["r²SCAN single point with band energies, 5 runs (12 atoms, 162 k-points, spin-polarised): from 2.1 min (bands at 58 k-points) to 4.8 min (bands at 320 k-points) on 16 vCPUs, summing to 16 min.", "BoltzTraP2, band interpolation and Boltzmann transport (12 atoms, 6 bands, 568 irreducible k-points): 6 s on 4 vCPUs (AMD EPYC).", "Together these used 4.3 vCPU-hours."]}}